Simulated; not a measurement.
{"formula": "MgRuZn6", "space_group": "C2/m", "property": "orbital make-up of the electronic states", "method": {"name": "r²SCAN, with Löwdin's projections of the states", "program": "our DFT code", "known_error": "In our tests on 61 crystals, our DFT code and VASP agreed within 0.05 eV on a centre and 1 point on a share nine times in ten, but another choice of orbitals often changes a share by 10 to 60% of itself, and typically moves a centre by 0.1 eV, or by 0.3 for an early metal's d and 0.7 for a metal's p."}, "notes": ["Our DFT code projects the states on free atoms' orbitals, made orthogonal by Löwdin's method, and our own script averages over energy, so counts and shares are approximate.", "A shell's centre is the mean energy of the middle 80% of its filled states, over all its element's atoms, and its marks are the means around their 10% and 90% points. Its count includes its share of the bonds, so a formally empty shell has one too.", "In our tests against measurement (in arXiv:1505.05245 and arXiv:2007.11150), r²SCAN put the d states of Zn and Cd 1.6 to 3.2 eV too high.", "Energies are from the Fermi level, and states are counted down to −12 eV, or −17 for Zn 3d. A shell may have gaps between its marks, so its centre is a mean and needn't be a level. Weight in a distant band can pull a mark far out, and the centre too.", "Densities of states are of both spins, and are converged to about 5%, except beside narrow peaks and in dips. Those at the Fermi level are averaged over about 0.1 eV, so beside a steep edge they take in its tail."], "caution": "Some of these results are doubtful; see the notes after them.", "structure": {"cell": {"a": 5.324, "b": 8.552, "c": 5.062, "beta": 97.49}, "sites": [["Mg", "2a", 0, 0, 0], ["Ru", "2b", 0, 0.5, 0], ["Zn", "4i", 0.2607, 0, 0.5154], ["Zn", "8j", 0.1765, 0.2548, 0.7507]], "relaxed_in": "r²SCAN", "starting_structure": "a calculated one from the Alexandria database"}, "values": {"filled_shells": {"Ru 4d": {"electrons_per_atom": 8.1, "centre_eV": -1.9, "lower_mark_eV": -4.4, "upper_mark_eV": -0.6}, "Zn 3d": {"electrons_per_atom": 10.0, "centre_eV": -7.74, "lower_mark_eV": -8.3, "upper_mark_eV": -7.2}}, "states_at_the_fermi_level_per_eV_per_atom": 0.27, "mean_states_per_eV_per_atom_in_ranges_from_the_fermi_level": {"−1.5 to 0 eV": 0.42, "−0.3 to 0 eV": 0.28, "0 to 0.3 eV": 0.22, "0 to 1.5 eV": 0.25}, "shares_at_the_fermi_level_percent": {"Ru 4d": 36, "Zn 3d": 2, "the rest": 62}, "states_at_the_fermi_level_per_eV_per_atom_of_its_element": {"Ru 4d": 0.77, "Zn 3d": 0.006}}, "ground_state": {"method": "r²SCAN", "program": "our DFT code", "energy_above_hull_meV_per_atom": 79, "magnetic_order": "none"}, "notes_on_the_results": {"notes": ["Within 1.5 eV of the Fermi level the density of states, per eV and atom and averaged over about 0.1 eV, is highest (0.94) at the lower end of that range. Within 1.5 eV of the Fermi level it is lowest (0.21) at +0.60 eV.", "The rest of the states lies in shells that aren't named, such as most elements' outer s, or in no orbital, as between the atoms. At the Fermi level it is so large that the named shells are a poor description. Most metals' empty p shells aren't projected on, so their neighbours' counts and shares take in part of that weight."]}, "run_times": {"this_property": ["Our DFT code, r²SCAN single point with density of states (8 atoms, 448 k-points, 2,925-point k-mesh for the density of states): 33 s on 16 vCPUs (AMD EPYC)."]}}